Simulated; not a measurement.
{"formula": "BaAu3In3", "space_group": "Pmmn", "property": "Mössbauer parameters", "of": {"nucleus": "197Au"}, "method": {"name": "r²SCAN", "program": "dft", "known_error": "Those of linear gold(I) were 11 to 38% too small, and those of square-planar gold(III) up to 1.9 mm/s off, most of all where the measured one is near zero."}, "notes": ["Spin–orbit coupling is left out, which can move the gradients at and beside Au and In. In our tests it moved some heavy elements' by next to nothing, and Bi's in Bi₂Se₃ by over half.", "Where the asymmetry is near 1, the signs and Vzz's axis say little.", "The line was fitted to shifts from −1.47 to +2.45 mm/s, so one outside that range may be further off."], "caution": "Some of these results are doubtful; see the notes after them.", "structure": {"origin_choice": 2, "cell": {"a": 4.652, "b": 7.889, "c": 9.254}, "sites": [["Ba", "2a", 0.25, 0.25, 0.2309], ["Au", "2b", 0.25, 0.75, 0.4473], ["Au", "4e", 0.25, 0.025, 0.9107], ["In", "2b", 0.25, 0.75, 0.1307], ["In", "4e", 0.25, 0.0551, 0.6131]], "relaxed_in": "r²SCAN", "starting_structure": "a calculated one, made by putting other elements into a structure from the Materials Project or the Crystallography Open Database and relaxing it with the learned potential PET-OMat"}, "values": {"sites": {"Au1": {"isomer_shift_mm_per_s": null, "quadrupole_splitting_mm_per_s": 0.98, "Vzz_1e21_V_per_m2": 8.27, "asymmetry": 0.87, "Vzz_axis": "along c (towards a neighbouring In)"}, "Au2": {"isomer_shift_mm_per_s": null, "quadrupole_splitting_mm_per_s": 2.63, "Vzz_1e21_V_per_m2": 24.4, "asymmetry": 0.29, "Vzz_axis": "at 80° to its shortest bond (to In)"}}}, "ground_state": {"method": "r²SCAN", "program": "dft", "energy_above_hull_meV_per_atom": 0, "magnetic_order": "none"}, "notes_on_the_results": {"notes": ["The parameters are for atoms at rest. Velocities are for the γ ray of 77.3 keV. The splitting has the sign of eQVzz, for the ground level's tabulated quadrupole moment Q of +547 mb (Stone, IAEA, INDC(NDS)-0833, 2021). A site's number counts its element's sites in the structure's order.", "At Au1 the isomer shift comes out as +3.47 mm/s.", "At Au1, a coarser mesh of k-points changes the quadrupole splitting by 0.06 mm/s.", "At Au2 the isomer shift comes out as +3.86 mm/s.", "By Löwdin's projections in the DFT code, Au1's d orbitals hold 9.61 electrons, and dxy + dx²−y² − (dxz + dyz)/2 − dz² is −0.03, with z along the axis of Vzz; Au2's d orbitals hold 9.69 electrons, and dxy + dx²−y² − (dxz + dyz)/2 − dz² is −0.02, with z along the axis of Vzz. These counts move charge from anions to cations, so they compare only between sites with like neighbours, and to about 0.03 electron. A positive imbalance makes Vzz more positive, but uneven p orbitals, which aren't counted, often outweigh it.", "The isomer shift is against a source in Pt, from the density at the nucleus by a straight line that is fitted to the measured shifts of 12 sites. It misses those by nearly a fifth of their range, so the shift isn't given as a value."]}, "run_times": {"this_property": ["r²SCAN single point with electric field gradients (14 atoms, 540 k-points): 64 s on 4 vCPUs (Intel Xeon).", "r²SCAN single point with electric field gradients on a coarser k-mesh as a check (14 atoms, 270 k-points): 82 s on 4 vCPUs (Intel Xeon).", "r²SCAN single point (14 atoms, 270 k-points): 29 s on 16 vCPUs (Intel Xeon).", "Together these used 17 vCPU-minutes."]}}